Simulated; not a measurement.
{"formula": "CoNi2ZnN", "space_group": "P4/mmm", "property": "plasma frequency and Fermi velocity", "method": {"name": "r²SCAN", "program": "The DFT code and BoltzTraP2 26.3.1", "known_error": "In our tests on 28 metals, its plasma frequencies missed the measured ones by 13% in the median and were mostly too high, most of all in the magnets Fe and FeSn, at 1.7 and 2.6 times the measured."}, "notes": ["BoltzTraP2 interpolated the bands from 356 irreducible k-points. The sums over the Fermi surface are at 300 K, without spin–orbit coupling. The plasma frequency is Drude's, unscreened. All electrons are taken to have one mean free path λ, which isn't calculated. Correlations that make electrons heavier are left out.", "These are the figures of the magnetic order that is given, and can change much with that order.", "The remaining notes are on the crystal's structure and ground state.", "r²SCAN can give a metal moments that are too large, or that the real one lacks, and can choose the wrong order."], "values": {"plasma_frequency_eV": 3.13, "rms_fermi_velocity_1e5_m_per_s": 3.33, "resistivity_times_mean_free_path_1e-16_ohm_m2": 18.5, "lowest_plasma_frequency_eV": 2.98, "highest_plasma_frequency_eV": 3.4, "resistivity_times_mean_free_path_along_best_axis_1e-16_ohm_m2": 13.8, "resistivity_times_mean_free_path_along_worst_axis_1e-16_ohm_m2": 22.3, "spin_polarisation_of_current_percent": 45}, "structure": {"cell": {"a": 3.753, "c": 3.681}, "sites": [["Co", "1a", 0, 0, 0], ["Ni", "2e", 0, 0.5, 0.5], ["Zn", "1c", 0.5, 0.5, 0], ["N", "1b", 0, 0, 0.5]], "relaxed_in": "r²SCAN", "starting_structure": "a calculated one from the Alexandria database"}, "ground_state": {"method": "r²SCAN", "program": "dft", "energy_above_hull_meV_per_atom": 0, "magnetic_order": "ferromagnetic"}, "notes_on_the_results": {"notes": ["The plasma frequency is 2.98 eV in the ab plane and 3.40 along c, with a root mean square of 3.13.", "The resistivity times λ is 22.3 × 10⁻¹⁶ Ω m² in the ab plane and 13.8 along c, with a harmonic mean of 18.5.", "The mean plasma frequency is 2.66 eV for the majority spin and 1.64 eV for the minority spin, which add in squares. In these sums the two spins have 0.17 and 0.18 states per eV and atom, with root-mean-square velocities of 4.09 and 2.43 × 10⁵ m/s. With one relaxation time, the current's spin polarisation is 45%, in favour of the majority spin."]}, "run_times": {"this_property": ["r²SCAN single point with band energies (5 atoms, 1,694 k-points, bands at 140 k-points, spin-polarised): 17 s on 4 vCPUs (AMD EPYC).", "r²SCAN single point with band energies, 2 runs (5 atoms, 1,694 k-points, spin-polarised): 9 s (bands at 356 k-points) and 11 s (bands at 320 k-points) on 16 vCPUs (AMD EPYC).", "BoltzTraP2, band interpolation and Boltzmann transport, 2 runs (5 atoms, 8 bands): 7 s (140 irreducible k-points) and 8 s (356 irreducible k-points) on 4 vCPUs (AMD EPYC).", "Together these used 7.5 vCPU-minutes."]}}